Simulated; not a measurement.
{"formula": "BaAg2SnS4", "space_group": "I222", "property": "shifts of the vibrations at Γ with pressure", "method": {"name": "harmonic modes at Γ, from force constants by perturbation theory in r²SCAN, in cells with 2% less and more volume, with the shape and atoms relaxed", "program": "The DFT code, with our own scripts for the modes and their slopes", "known_error": "In our tests on 14 insulators without moments, half of 62 measured slopes, all under 10 cm⁻¹ per GPa, were met within 0.4, and nine in ten within 1.1."}, "notes": ["A Grüneisen parameter is −d ln ν/d ln V, and a slope is that times the frequency over the bulk modulus, both at zero pressure and 0 K.", "Under 50 cm⁻¹ neither a Grüneisen parameter nor a slope counts as a value, since a small error in the forces can change them much.", "In our tests, two codes' Grüneisen parameters differed by up to 0.15 for lines above 170 cm⁻¹, and mostly by up to 0.4 for those from 90 to 150, and none under 90 was compared. For a line near 90 cm⁻¹ that pressure softens fast, they were −5.9 and −4.4.", "Polar modes are taken at their transverse frequencies.", "The values leave out spin–orbit coupling.", "The remaining notes are on the crystal's structure and ground state.", "r²SCAN puts Cu's and Ag's filled d levels too high, so such a compound's gap is typically 0.6 to 1.1 eV too narrow, and can close."], "structure": {"cell": {"a": 6.862, "b": 7.232, "c": 8.188}, "sites": [["Ag", "4i", 0, 0, 0.3134], ["Ba", "2b", 0.5, 0, 0], ["Sn", "2d", 0, 0.5, 0], ["S", "8k", 0.2031, 0.3088, 0.1701]], "relaxed_in": "r²SCAN", "starting_structure": "a measured one from the Crystallography Open Database"}, "values": {"highest_mode_slope_cm-1_per_GPa": 6.6, "highest_mode_gruneisen_parameter": 0.67, "least_gruneisen_parameter_of_modes_from_50_cm-1": -1.9, "modes": [{"frequency_cm-1": 46, "symmetry": "B3", "allowed_in": "Raman and infrared", "gruneisen_parameter": null, "slope_cm-1_per_GPa": null, "kinetic_energy_and_motion": "Ag 75%, Ba 20%"}, {"frequency_cm-1": 53, "symmetry": "B2", "allowed_in": "Raman and infrared", "gruneisen_parameter": 2.7, "slope_cm-1_per_GPa": 4.0, "kinetic_energy_and_motion": "Ag 67%"}, {"frequency_cm-1": 54, "symmetry": "B1", "allowed_in": "Raman and infrared", "gruneisen_parameter": -0.1, "slope_cm-1_per_GPa": -0.1, "kinetic_energy_and_motion": "Ag 62%, Ba 25%"}, {"frequency_cm-1": 56, "symmetry": "B3", "allowed_in": "Raman and infrared", "gruneisen_parameter": 1.6, "slope_cm-1_per_GPa": 2.6, "kinetic_energy_and_motion": "Ba 44%, Ag 34%"}, {"frequency_cm-1": 61, "symmetry": "A", "allowed_in": "Raman", "gruneisen_parameter": -1.9, "slope_cm-1_per_GPa": -3.3, "kinetic_energy_and_motion": "Ag 100%"}, {"frequency_cm-1": 68, "symmetry": "B2", "allowed_in": "Raman and infrared", "gruneisen_parameter": 2.6, "slope_cm-1_per_GPa": 4.9, "kinetic_energy_and_motion": "Ba 45%, Ag 28%, S 19%"}, {"frequency_cm-1": 86, "symmetry": "B2", "allowed_in": "Raman and infrared", "gruneisen_parameter": 0.6, "slope_cm-1_per_GPa": 1.3, "kinetic_energy_and_motion": "Ag 43%, Sn 32%"}, {"frequency_cm-1": 99, "symmetry": "B1", "allowed_in": "Raman and infrared", "gruneisen_parameter": 1.6, "slope_cm-1_per_GPa": 4.6, "kinetic_energy_and_motion": "Ba 48%, Sn 36%"}, {"frequency_cm-1": 117, "symmetry": "B3", "allowed_in": "Raman and infrared", "gruneisen_parameter": 0.7, "slope_cm-1_per_GPa": 2.3, "kinetic_energy_and_motion": "Sn 45%, Ag 25%, S 24%"}, {"frequency_cm-1": 142, "symmetry": "B3", "allowed_in": "Raman and infrared", "gruneisen_parameter": 1.9, "slope_cm-1_per_GPa": 7.5, "kinetic_energy_and_motion": "S 82%"}, {"frequency_cm-1": 146, "symmetry": "B2", "allowed_in": "Raman and infrared", "gruneisen_parameter": 2.0, "slope_cm-1_per_GPa": 8.2, "kinetic_energy_and_motion": "S 88%"}, {"frequency_cm-1": 161, "symmetry": "A", "allowed_in": "Raman", "gruneisen_parameter": 1.1, "slope_cm-1_per_GPa": 4.9, "kinetic_energy_and_motion": "S 100%"}, {"frequency_cm-1": 176, "symmetry": "B1", "allowed_in": "Raman and infrared", "gruneisen_parameter": 1.04, "slope_cm-1_per_GPa": 5.2, "kinetic_energy_and_motion": "S 76%, Sn 19%"}, {"frequency_cm-1": 213, "symmetry": "A", "allowed_in": "Raman", "gruneisen_parameter": -0.36, "slope_cm-1_per_GPa": -2.2, "kinetic_energy_and_motion": "S 100%; stretches Ag–S"}, {"frequency_cm-1": 232, "symmetry": "B1", "allowed_in": "Raman and infrared", "gruneisen_parameter": 0.54, "slope_cm-1_per_GPa": 3.5, "kinetic_energy_and_motion": "S 99%; stretches Ag–S"}, {"frequency_cm-1": 255, "symmetry": "B2", "allowed_in": "Raman and infrared", "gruneisen_parameter": -0.09, "slope_cm-1_per_GPa": -0.6, "kinetic_energy_and_motion": "S 67%, Ag 25%; stretches Ag–S"}, {"frequency_cm-1": 257, "symmetry": "B3", "allowed_in": "Raman and infrared", "gruneisen_parameter": -0.2, "slope_cm-1_per_GPa": -1.5, "kinetic_energy_and_motion": "S 73%, Ag 26%; stretches Ag–S"}, {"frequency_cm-1": 330, "symmetry": "A", "allowed_in": "Raman", "gruneisen_parameter": 0.58, "slope_cm-1_per_GPa": 5.4, "kinetic_energy_and_motion": "S 100%; stretches Sn–S"}, {"frequency_cm-1": 343, "symmetry": "B1", "allowed_in": "Raman and infrared", "gruneisen_parameter": 0.63, "slope_cm-1_per_GPa": 6.1, "kinetic_energy_and_motion": "S 81%, Sn 19%; stretches Sn–S"}, {"frequency_cm-1": 346, "symmetry": "B2", "allowed_in": "Raman and infrared", "gruneisen_parameter": 0.74, "slope_cm-1_per_GPa": 7.2, "kinetic_energy_and_motion": "S 81%, Sn 18%; stretches Sn–S"}, {"frequency_cm-1": 348, "symmetry": "B3", "allowed_in": "Raman and infrared", "gruneisen_parameter": 0.67, "slope_cm-1_per_GPa": 6.6, "kinetic_energy_and_motion": "S 82%, Sn 18%; stretches Sn–S"}], "bulk_modulus_GPa": 35, "percent_change_of_axes_for_1_percent_of_volume": {"a": 0.04, "b": 0.52, "c": 0.44}}, "ground_state": {"method": "r²SCAN", "program": "dft", "energy_above_hull_meV_per_atom": 0, "magnetic_order": "none"}, "notes_on_the_results": {"notes": ["A separate calculation of its harmonic spectrum, by frozen waves, found no imaginary mode at its own wavevectors."]}, "run_times": {"this_property": ["r²SCAN relaxation in a fixed cell, 6 runs (8 atoms, 192 k-points): from 8 s (1 step) to 16 s (5 steps) on 16 vCPUs (AMD EPYC), summing to 73 s.", "r²SCAN DFPT Γ-point phonons with their ground state, 4 runs (8 atoms): from 37 s (5×5×5 k-mesh) to 2.2 min (500 k-points) on 16 vCPUs (Intel Xeon), summing to 6.3 min.", "Together these used 2.0 vCPU-hours."]}}